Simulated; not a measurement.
{"subject": "Diffusion of one Ir adatom at a close-packed step of Au(100)", "series": ["Adatoms at a close-packed step of Au(100), in which the adatom changes", "Ir adatoms at a close-packed step of metals' fcc (100) faces, in which the substrate's metal changes"], "substrate": "The cell has Au₈₀ and one adatom, in 11.60 × 13.29 Å at 84°, and is 24.1 Å high. It was cut from the fcc crystal (a = 4.101 Å in r²SCAN+rVV10), with close-packed rows along x, and its lowest 40 atoms are held. The slab is the vicinal (9 1 1) face, whose straight steps have no kinks and lie only four or five rows apart. The clean slab was relaxed in each semilocal method, also from one random shake, which found nothing lower by over 0.02 eV. No other reconstruction was tried, whatever the real face does.", "method": {"r²SCAN+rVV10": "Plane-wave PAW in the DFT code, with a cutoff of 570 eV (the middle of a smooth one), 3 × 3 k-points centred on Γ, Gaussian smearing of 0.15 eV extrapolated to zero, and a dipole correction. Spin is collinear, with a free moment. Each site and saddle is converged to 0.03 eV/Å on DFT's own forces, and each saddle's DFT curvature along its path is negative or nearly zero, unless a doubt says otherwise. Forces had an SCF tolerance of 1e-6 eV an atom, which is looser than the default. Each energy had the default, and the program's search for lower electronic states.", "PBEsol": "Converged in the same way at its own lattice constant (-0.4%), with a cutoff of 420 eV. Its points began at r²SCAN+rVV10's, and it had no search of its own for other sites or paths.", "RPBE": "Converged in the same way at its own lattice constant (+2.4%), with a cutoff of 420 eV. r²SCAN+rVV10's points didn't give its barriers, so it had a search of its own, from those paths.", "search": "The learned potential PET-MAD-S v1.6.0 and then PET-OMat-S v1.0.0, corrected to this case's 35 r²SCAN+rVV10 points, proposed the structures. From 19 unlike places it found 4 sites and traced 6 paths between sites, and 1 exchange with one surface atom, of which DFT followed the lowest if it came within about 0.6 eV of the hops. Every energy here is DFT's, but which sites a saddle joins, and the stability of each point in other directions, rest on that corrected potential.", "left_out": "The energies have no zero-point or thermal part, and no spin–orbit coupling. The cell is neutral, and the surface has no defects but those named."}, "known_errors": ["Against 5 measured barriers along steps, r²SCAN+rVV10's median error is 35% (0.27 eV), and against 10 measured Ehrlich–Schwoebel barriers it is 0.15 eV (120% of their mean size), with 0.68 eV the worst. PBEsol's are 39% and 136%, and RPBE's 30% and 98%. Always guessing the median measured value would err by 18% and 0.05 eV (44%), so both miss our marks. It was noticed afterwards that one measured descent probably counts from a trap at the step's brink. Counted so, r²SCAN+rVV10's median error falls to 0.10 eV (85%), which still misses. Real steps have kinks, at which descent can be easier. On flat faces, mostly of metals, r²SCAN+rVV10's barriers have a median error of 26% against 87 measurements, which misses our mark of 20%.", "Against 26 measured adsorption energies of metal atoms, nearly all on metals, r²SCAN+rVV10's median error is 26% (0.53 eV; always guessing the measured median gives 15%), and it binds too strongly in 21. That misses our mark of 10%.", "A harder search from other starts, begun on another potential, was made for 7 random cases of this sort (1 slower one had not ended, and may do worse). It changed none of 27 barriers by over 0.03 eV, and 1 more had a value in only one of the searches. Rearranged structures are only met by chance, and it met one over 0.1 eV below the usual search's lowest in none of those cases.", "In 4 random cases at steps, one more layer with a finer k-mesh and more vacuum changed barriers by a mean of 0.02 eV (4% of their mean size) and at most 0.05 eV, and adsorption energies by a mean of 0.01 eV (1% or less of their mean size) and at most 0.01 eV. It changed one case's Ehrlich–Schwoebel barriers by more, from +0.09 to -0.06 eV by a hop, and from -0.07 to -0.16 by exchange. Wider terraces weren't tried. "], "meanings": "An adsorption energy is from the clean slab and the free atom, and is negative where the atom binds. The terrace's hop runs along the step, between the first and second rows behind the edge's own. A barrier for descending counts from the lowest site at the brink, or from the terrace's if the brink has none. An Ehrlich–Schwoebel barrier is the descent's saddle less that of the terrace's hop. In an exchange the adatom takes the place of an atom of the edge, and pushes it out to the step's foot. Exchange on the terrace and along the foot isn't covered, though on some (100) faces it is the terrace's easier move.", "doubts": ["Some of these results are doubtful; see the notes after them."], "energies_eV": {"barrier for hopping on the terrace": {"r²SCAN+rVV10": 1.34, "PBEsol": 1.587, "RPBE": 1.327}, "barrier for hopping along the step's foot": {"r²SCAN+rVV10": 0.757, "PBEsol": 0.877, "RPBE": 0.541}, "barrier for descending by a hop": {"r²SCAN+rVV10": 1.597, "PBEsol": 1.955, "RPBE": 1.455}, "Ehrlich–Schwoebel barrier, by a hop": {"r²SCAN+rVV10": 0.191, "PBEsol": 0.282, "RPBE": 0.061}, "barrier for descending by exchange": {"r²SCAN+rVV10": 0.154, "PBEsol": 0.205, "RPBE": 0.113}, "Ehrlich–Schwoebel barrier, by exchange": {"r²SCAN+rVV10": -1.253, "PBEsol": -1.468, "RPBE": -1.281}, "energy at the step's foot, from the terrace": {"r²SCAN+rVV10": -0.249, "PBEsol": -0.294, "RPBE": -0.16}, "adsorption energy at the step's foot": {"r²SCAN+rVV10": -4.742, "PBEsol": -5.543, "RPBE": -3.907}}, "not_found": ["The adsorption energy in the rearranged structure isn't given in r²SCAN+rVV10, as a structure that it uses has a whole endless row of the surface slid along, which only so small a cell allows."], "agreement_between_methods": ["The barrier for hopping along the step's foot spans 0.336 eV among these 3 methods, or 46% of their mean size.", "The adsorption energy at the step's foot spans 1.636 eV among these 3 methods, or 35% of their mean size.", "Of descent by a hop and descent by exchange, descent by exchange is lower in r²SCAN+rVV10, PBEsol and RPBE.", "They agree on the sign of each energy that more than one of them gives."], "sites_and_saddles_in_r²SCAN+rVV10": {"terrace site": {"nearest_neighbours_A": "2 Au at 2.59, 2 Au at 2.60", "distance_beyond_the_edge's_row_A": -4.25, "height_over_the_edge's_row_A": 1.5, "most_displaced_atom_of_the_slab": "Au, by 0.23 Å", "adatom's_Bader_charge_e": 0.02, "adatom's_Hirshfeld_moment_muB": 1.31, "cell's_moment_muB": 1.38, "change_in_the_work_function_eV": -0.05, "atoms_around_the_adatom_A": "Ir 0.00 0.00 0.00; Au -1.60 -1.35 -1.53; Au 1.60 -1.36 -1.52; Au 1.62 1.71 -1.09; Au -1.61 1.72 -1.09; Au 0.00 0.49 -3.26"}, "saddle on the terrace": {"energy_over_the_terrace_site_eV": 1.34, "nearest_neighbours_A": "2 Au at 2.53", "distance_beyond_the_edge's_row_A": -4.22, "height_over_the_edge's_row_A": 2.02, "most_displaced_atom_of_the_slab": "Au, by 0.28 Å", "adatom's_Bader_charge_e": 0.07, "adatom's_Hirshfeld_moment_muB": 1.92, "cell's_moment_muB": 1.94, "change_in_the_work_function_eV": -0.19, "adatom's_rough_share_of_the_motion_along_the_path": 0.89, "atoms_around_the_adatom_A": "Ir 0.00 0.00 0.00; Au 0.00 1.92 -1.65; Au 0.00 -1.42 -2.10; Au 2.90 1.62 -1.62; Au -2.90 1.64 -1.63; Au -2.90 -1.17 -2.04; Au 2.90 -1.18 -2.05; Au -1.42 0.56 -3.85; Au 1.42 0.55 -3.85"}, "site at the brink": {"energy_over_the_terrace_site_eV": -0.066, "nearest_neighbours_A": "2 Au at 2.59, 2 Au at 2.60", "distance_beyond_the_edge's_row_A": -1.37, "height_over_the_edge's_row_A": 1.44, "most_displaced_atom_of_the_slab": "Au, by 0.20 Å", "adatom's_Bader_charge_e": 0.01, "adatom's_Hirshfeld_moment_muB": 1.2, "cell's_moment_muB": 1.2, "change_in_the_work_function_eV": -0.03, "atoms_around_the_adatom_A": "Ir 0.00 0.00 0.00; Au -1.59 -1.40 -1.48; Au 1.61 -1.39 -1.48; Au -1.58 1.72 -1.16; Au 1.58 1.71 -1.16; Au 0.00 0.52 -3.25"}, "saddle of the descent by a hop": {"energy_over_the_terrace_site_eV": 1.531, "nearest_neighbours_A": "2 Au at 2.54", "distance_beyond_the_edge's_row_A": 0.55, "height_over_the_edge's_row_A": 1.92, "most_displaced_atom_of_the_slab": "Au, by 0.22 Å", "adatom's_Bader_charge_e": 0.06, "adatom's_Hirshfeld_moment_muB": 2.0, "cell's_moment_muB": 2.12, "change_in_the_work_function_eV": -0.21, "adatom's_rough_share_of_the_motion_along_the_path": 0.95, "atoms_around_the_adatom_A": "Ir 0.00 0.00 0.00; Au -1.65 -0.29 -1.91; Au 1.65 -0.28 -1.91; Au 0.00 1.65 -3.42; Au 1.45 -3.12 -2.31; Au -1.45 -3.13 -2.31"}, "saddle of the descent by exchange": {"energy_over_the_terrace_site_eV": 0.087, "nearest_neighbours_A": "1 Au at 2.54, 1 Au at 2.56, 1 Au at 2.57, 1 Au at 2.68, 1 Au at 2.78", "distance_beyond_the_edge's_row_A": -1.62, "height_over_the_edge's_row_A": 0.98, "most_displaced_atom_of_the_slab": "Au, by 0.99 Å, with its neighbours 1 Ir at 2.54, 2 Au at 2.66, 1 Au at 2.80 Å", "adatom's_Bader_charge_e": 0.04, "adatom's_Hirshfeld_moment_muB": 1.17, "cell's_moment_muB": 1.21, "change_in_the_work_function_eV": 0.08, "adatom's_rough_share_of_the_motion_along_the_path": 0.52, "atoms_around_the_adatom_A": "Ir 0.00 0.00 0.00; Au -1.71 -1.77 -0.63; Au 1.96 -1.30 -1.01; Au -1.36 2.07 -0.68; Au 1.86 1.81 -0.65; Au 0.25 0.62 -2.70; Au 0.29 -2.19 -3.17; Au -2.59 0.68 -2.81"}, "site at the step's foot": {"energy_over_the_terrace_site_eV": -0.249, "nearest_neighbours_A": "2 Au at 2.61, 1 Au at 2.64, 1 Au at 2.65, 1 Au at 2.74", "distance_beyond_the_edge's_row_A": 2.91, "height_over_the_edge's_row_A": -0.38, "most_displaced_atom_of_the_slab": "Au, by 0.32 Å", "adatom's_Bader_charge_e": 0.02, "adatom's_Hirshfeld_moment_muB": 1.02, "cell's_moment_muB": 1.11, "change_in_the_work_function_eV": 0.01, "atoms_around_the_adatom_A": "Ir 0.00 0.00 0.00; Au 1.63 -1.08 -1.73; Au -1.64 -1.07 -1.73; Au -1.54 1.85 -1.10; Au 1.52 1.87 -1.10; Au -0.01 -2.74 -0.02; Au -0.01 0.62 -3.45; Au 2.93 -2.97 -0.04; Au -2.95 -2.97 -0.04"}, "saddle along the step's foot": {"energy_over_the_terrace_site_eV": 0.508, "nearest_neighbours_A": "1 Au at 2.53, 1 Au at 2.70, 2 Au at 2.71", "distance_beyond_the_edge's_row_A": 2.41, "height_over_the_edge's_row_A": 0.16, "most_displaced_atom_of_the_slab": "Au, by 0.53 Å", "adatom's_Bader_charge_e": 0.06, "adatom's_Hirshfeld_moment_muB": 1.44, "cell's_moment_muB": 1.56, "change_in_the_work_function_eV": -0.05, "adatom's_rough_share_of_the_motion_along_the_path": 0.54, "atoms_around_the_adatom_A": "Ir 0.00 0.00 0.00; Au -0.01 -0.56 -2.47; Au 1.47 -2.23 -0.44; Au -1.47 -2.23 -0.45; Au -0.01 2.29 -1.45; Au 2.92 -0.32 -1.91; Au -2.93 -0.33 -1.92; Au 2.88 2.45 -1.64; Au -2.90 2.44 -1.64"}, "rearranged structure": {"energy_over_the_terrace_site_eV": -1.111, "nearest_neighbours_A": "1 Au at 2.66, 3 Au at 2.67, 1 Au at 2.71, 1 Au at 2.72, 1 Au at 2.86, 1 Au at 2.88", "distance_beyond_the_edge's_row_A": 3.15, "height_over_the_edge's_row_A": -1.58, "most_displaced_atom_of_the_slab": "Au, by 1.88 Å, with its neighbours 1 Au at 2.69, 1 Au at 2.70, 1 Au at 2.71, 1 Au at 2.72, 1 Au at 2.83, 1 Au at 2.92, 1 Au at 2.95 Å", "adatom's_Bader_charge_e": 0.04, "adatom's_Hirshfeld_moment_muB": 0.0, "change_in_the_work_function_eV": 0.06, "atoms_around_the_adatom_A": "Ir 0.00 0.00 0.00; Au -1.38 -2.27 0.10; Au 1.41 -2.27 0.00; Au 1.39 2.15 0.76; Au -1.41 2.14 0.75; Au 1.45 0.20 -2.28; Au -1.47 0.19 -2.28; Au 2.85 -0.03 0.25; Au -2.87 -0.04 0.25; Au 1.45 3.05 -1.91; Au -1.46 3.05 -1.92; Au -1.46 -2.61 -2.80; Au 1.44 -2.63 -2.83"}}, "clean_surface": {"work_function_eV": {"r²SCAN+rVV10": 5.13, "PBEsol": 5.18, "RPBE": 4.89}}, "free_atom": {"moment_muB": {"r²SCAN+rVV10": 3.0, "PBEsol": 3.0, "RPBE": 3.0}}, "notes_on_the_results": {"doubts": ["The search met a structure in which the atom has gone beneath the surface, or displaced or reacted with its atoms, and which is 0.86 eV lower in r²SCAN+rVV10 and 1.09 eV lower in RPBE. So any barriers are those of a metastable adatom, and the barrier to that structure, which wasn't calculated, may be lower.", "In r²SCAN+rVV10 a path between sites leads down into a rearranged structure, on the corrected potential. It wasn't counted as a hop, so the atom may well sink or react before it hops, and no rates are given.", "The separate search in RPBE gave a lower barrier for hopping along the step's foot. Its saddle isn't quite r²SCAN+rVV10's, so the difference may be a missed path's, and not the functional's.", "At the rearranged structure an atom far from the adatom has moved by 1.5 Å, so its energy probably depends on the cell's size.", "The methods give the adatom unlike spins at its lowest site, with 1.0 μB in r²SCAN+rVV10, 0.0 μB in PBEsol and 0.3 μB in RPBE."]}, "run_times": ["r²SCAN+rVV10 relaxation of a bulk metal in the DFT code (1 atoms): 8 s on 8 vCPUs (AMD EPYC).", "r²SCAN+rVV10 relaxation of a clean slab (80 atoms): 1,035 s on 16 vCPUs (AMD EPYC 9755).", "search for sites and paths on the learned potential PET-MAD-S v1.6.0 (81 atoms): 573 s on 8 vCPUs (Intel Xeon).", "r²SCAN+rVV10 single points that steer the search in the DFT code, 9 runs (81 atoms): 19 to 36 s each on one H100.", "search for sites and paths on the learned potential PET-OMat-S v1.0.0, corrected to the DFT points so far, 7 runs (81 atoms): 120 to 388 s each on 8 vCPUs (AMD EPYC, Intel Xeon).", "r²SCAN+rVV10 points that settle a minimum, and its search for lower states, in the DFT code, 4 runs (81 atoms): 43 to 56 s each on one H100.", "r²SCAN+rVV10 points that settle a saddle, and its search for lower states, in the DFT code, 5 runs (81 atoms): 69 to 142 s each on one H100.", "r²SCAN+rVV10 single point of a clean slab, with the search for lower states, in the DFT code (80 atoms): 41 s on one H100.", "r²SCAN+rVV10 states of a free atom in the DFT code (1 atoms): 242 s on 8 vCPUs (AMD EPYC).", "r²SCAN+rVV10 single points for the adatom's vibrations in the DFT code, 6 runs (81 atoms): 65 to 112 s each on one H100.", "PBEsol relaxation of a bulk metal in the DFT code (1 atoms): 7 s on 8 vCPUs (AMD EPYC).", "PBEsol relaxation of a clean slab, 2 runs (80 atoms): 87 to 817 s each on 16 vCPUs (Intel Xeon 6975P-C, Intel Xeon Platinum 8488C).", "PBEsol single point of a clean slab, with the search for lower states, in the DFT code (80 atoms): 424 s on 16 vCPUs (Intel Xeon 6975P-C).", "PBEsol states of a free atom in the DFT code (1 atoms): 30 s on 8 vCPUs (AMD EPYC).", "PBEsol points that settle a minimum, and its search for lower states, in the DFT code, 3 runs (81 atoms): 33 to 46 s each on one H100.", "PBEsol points that settle a saddle, and its search for lower states, in the DFT code, 5 runs (81 atoms): 36 to 71 s each on one H100.", "RPBE relaxation of a bulk metal in the DFT code (1 atoms): 7 s on 8 vCPUs (AMD EPYC).", "RPBE relaxation of a clean slab, 2 runs (80 atoms): 122 to 603 s each on 16 vCPUs (AMD EPYC 9755).", "RPBE single point of a clean slab, with the search for lower states, in the DFT code (80 atoms): 672 s on 16 vCPUs (AMD EPYC 9755).", "RPBE states of a free atom in the DFT code (1 atoms): 49 s on 8 vCPUs (AMD EPYC).", "RPBE points that settle a minimum, and its search for lower states, in the DFT code, 4 runs (81 atoms): 33 to 44 s each on one H100.", "RPBE points that settle a saddle, and its search for lower states, in the DFT code, 7 runs (81 atoms): 41 to 72 s each on one H100.", "RPBE single points that steer the search in the DFT code, 5 runs (81 atoms): 13 to 29 s each on one H100."]}